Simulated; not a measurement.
{"formula": "Na6SrBr8", "space_group": "Fm-3m", "property": "Bader charges", "method": {"name": "r²SCAN+rVV10, with Bader's analysis of the density", "program": "our DFT code", "known_error": "In our tests on over 100 crystals, our DFT code's and VASP's mean charges of an element differed by 0.01 e in the median, and by about 0.3 e at most, in perchlorates, where our DFT code's match a calculation with all the electrons."}, "notes": ["A Bader charge is not an oxidation state: in a salt it's usually smaller, and in an alloy it also counts how the atoms share the space.", "Our own script averages the atoms' charges, and gives any maximum of the density on a bond between two like atoms of a non-metal or metalloid to those atoms.", "The remaining notes are on the crystal's structure and ground state.", "The gap of a halide in r²SCAN+rVV10 is typically 25 to 35% too narrow, by our tests."], "values": {"mean_charges_e": {"Na": 0.88, "Sr": 1.55, "Br": -0.85}, "mean_basin_volumes_Å3": {"Na": 9.6, "Sr": 18.5, "Br": 42.7}}, "structure": {"cell": {"a": 11.888}, "sites": [["Na", "24d", 0, 0.25, 0.25], ["Sr", "4a", 0, 0, 0], ["Br", "8c", 0.25, 0.25, 0.25], ["Br", "24e", 0.2525, 0, 0]], "relaxed_in": "r²SCAN+rVV10", "starting_structure": "a calculated one from the Alexandria database"}, "ground_state": {"method": "r²SCAN+rVV10", "program": "our DFT code", "energy_above_hull_meV_per_atom": 24, "magnetic_order": "none"}, "run_times": {"this_property": ["Our DFT code, r²SCAN+rVV10 single point with Bader charges (15 atoms, 5×5×5 k-mesh): 37 s on 4 vCPUs (Intel Xeon)."]}}